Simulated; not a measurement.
{"guest": "H", "face": "Co(0001)", "about": "H on the face and between the atoms under it. That bears on whether it gathers at the face of a growing film of Co, or is buried in it.", "coverage": "5 H atoms in the cell, or 10.5 on each nm². One goes under the face while the others stay on their sites.", "method": "Plane-wave PAW DFT in VASP 6.6.1, with its usual datasets at 450 eV. rev-vdW-DF2 made the structures, from the proposals of the learned potential PET-MAD. RPBE, BEEF-vdW and r²SCAN+rVV10 are single points on those, with all lengths scaled to each one's own lattice. The face is an ideal one, in a small cell with no other defect, and energies are electronic unless they say otherwise. The slab is Co54, 10.0 Å thick with its lowest 18 atoms held, in a cell of 0.48 nm² by 23.5 Å. Its k-mesh is 3×3 for structures and 5×5 for energies, which are extrapolated from a Gaussian smearing of 0.2 eV, and have a dipole correction. The slab is a ferromagnet in every run, and rev-vdW-DF2's nonlocal term has its form for spin. Against rev-vdW-DF2's, lengths are +1.7% in RPBE, +1.2% in BEEF-vdW, -0.2% in r²SCAN+rVV10. A depth is measured from the surface that a ball of radius 4 Å traces as it rolls over the film's nuclei. An atom is on the face where that is negative, shallow down to 2.15 Å, and deep from there to 4.3 Å.", "search": "PET-MAD relaxed 64 layers on the lone atom's sites, and DFT 3 of them. The layer is the lowest whose atoms all stay apart and on the face. The atom that goes under is PET-MAD's most weakly bound, among those whose removal moves no other by over 0.9 Å, if there are any. PET-MAD relaxed 480 starts of that atom, on the face and under it, and found 72 minima that leave the other atoms on their sites. DFT relaxed the lowest few of each zone, and also started in up to three shallow holes where PET-MAD has no minimum. A zone's state is the lowest that ended there. Any structure in which whole planes of the film had slid was set aside, even if lower, since these values are for the unfaulted film. PET-MAD then tried 96 bands between near minima, and 48 pushes of the atom. A top is the highest saddle that DFT converged on the lowest route that was found between two states, and was followed down on both sides. A route may begin at any site on the face whose depth is less than −0.8 Å, since moves along the face are taken to be easier. A lower state or route may exist, and a hop this near the face needn't have the bulk's barrier.", "known_errors": ["Our check against measurements, mostly quoted ones, had only lone atoms in pure metals, with no halogen and only two on a lattice site. It added the interstitials' zero-point energies. For the deepest H's energy against the enthalpy of solution in the bulk, in 14 cases (H), rev-vdW-DF2 was off by a mean 0.11 eV (24% of their mean size), and by 21% in the changes between them, which met our mark. The first figure is 42% in RPBE, 52% in BEEF-vdW and 23% in r²SCAN+rVV10. For the face's state against the deepest, beside the enthalpy of segregation, in 15 cases (C, S, Si and H), rev-vdW-DF2 was off by a mean 0.29 eV (23% of their mean size), and by 56% in the changes between them, which missed our mark. The first figure is 25% in RPBE, 25% in BEEF-vdW and 30% in r²SCAN+rVV10. Those on a lattice site were off by 0.70 eV (50%) and 0.75 eV (79%), against measurements that we had marked beforehand as weak.", "For the barriers against measured ones, most of which are of diffusion in the bulk and were set beside the inner hop's, in 15 cases (C, H, N and O), rev-vdW-DF2 was off by a mean 0.24 eV (18% of their mean size), and by 34% in the changes between them, which missed our mark. The first figure is 17% in RPBE, 19% in BEEF-vdW and 19% in r²SCAN+rVV10.", "In random samples, the differences between a case's states and tops moved by a mean 0.01 eV (1% of their mean size) and at most 0.10 eV, in 174 cases, with two more k-points each way in rev-vdW-DF2. Lone atoms' formation energies then moved by a mean 0.01 eV (1% of their mean size) and at most 0.14 eV, in 171 cases. The Bader charges' grid wasn't tested.", "Our DFT code, a second code with its own datasets, differed on the energies between states and tops by a mean 0.02 eV (1% of their mean size) and at most 0.14 eV, in 122 cases, and in r²SCAN+rVV10 by a mean 0.02 eV (1% of their mean size) and at most 0.15 eV, in 122 cases. It didn't repeat the formation energies.", "On lattice sites, a larger slab moved those differences in rev-vdW-DF2 by a mean 0.11 eV (13% of their mean size) and at most 0.53 eV, in 18 cases, and the formation energies by a mean 0.09 eV (5% of their mean size) and at most 0.59 eV, in 20 cases.", "Between the atoms, a larger slab moved those differences in rev-vdW-DF2 by a mean 0.08 eV (4% of their mean size) and at most 0.37 eV, in 9 cases, and the formation energies by a mean 0.05 eV (4% of their mean size) and at most 0.20 eV, in 9 cases.", "With three times the starts, on the same potential, 1 of 119 states and 1 of 15 tops were new or over 0.05 eV lower."], "states": {"on the face": {"mean_formation_energy_eV": {"from": "½ H2, in the gas", "rev-vdW-DF2": -0.51, "RPBE": -0.36, "BEEF-vdW": -0.31, "r²SCAN+rVV10": -0.55, "range": "0.24 eV, 55% of their mean size", "signs": "agree"}, "in_rev-vdW-DF2": {"depth_Å": -1.19, "height_over_the_clean_face's_outermost_atoms_Å": 0.97, "nearest_neighbours_Å": {"Co": [1.7, 1.72, 1.73]}, "nearest_other_guest_Å": 2.54, "bader_charge_e": -0.25, "largest_move_of_a_film_atom_Å": 0.08, "strain_energy_of_the_film_without_its_guests_on_the_structures_mesh_eV": 0.05, "change_of_the_cell's_moment_μB": -1.4, "wavenumbers_cm-1": "889 996 1167", "it_and_its_neighbours_Å": "H 0.00 0.00 0.97; Co -0.02 -1.41 0.02; Co 1.22 0.74 0.02; Co -1.28 0.74 0.08; H -2.54 0.01 0.98; H -0.03 -2.82 1.01; H -1.28 2.22 0.97; H 1.26 2.21 0.96"}}, "shallow": {"energy_over_that_on_the_face_eV": {"rev-vdW-DF2": 0.64, "RPBE": 0.58, "BEEF-vdW": 0.59, "r²SCAN+rVV10": 0.66, "range": "0.08 eV, 13% of their mean size", "signs": "agree"}, "in_rev-vdW-DF2": {"depth_Å": 0.62, "height_over_the_clean_face's_outermost_atoms_Å": -0.85, "nearest_neighbours_Å": {"Co": [1.7, 1.73, 1.74, 1.81, 1.84, 1.84]}, "nearest_other_guest_Å": 3.09, "bader_charge_e": -0.25, "largest_move_of_a_film_atom_Å": 0.08, "strain_energy_of_the_film_without_its_guests_on_the_structures_mesh_eV": 0.12, "change_of_the_cell's_moment_μB": -1.3, "wavenumbers_cm-1": "880 1033 1081", "it_and_its_neighbours_Å": "H 0.00 0.00 -0.85; Co 0.03 -1.45 0.03; Co -1.26 0.75 0.06; Co 1.32 0.74 0.02; Co -1.24 -0.71 -1.96; Co 1.28 -0.71 -1.97; Co 0.02 1.48 -1.96; H -2.46 -0.01 1.00; H 0.02 -2.83 1.05; H -1.22 2.20 1.00; H 1.30 2.18 1.00"}}, "deep": {"energy_over_that_on_the_face_eV": {"rev-vdW-DF2": 0.6, "RPBE": 0.57, "BEEF-vdW": 0.58, "r²SCAN+rVV10": 0.61, "range": "0.04 eV, 7% of their mean size", "signs": "agree"}, "in_rev-vdW-DF2": {"depth_Å": 2.73, "height_over_the_clean_face's_outermost_atoms_Å": -2.96, "nearest_neighbours_Å": {"Co": [1.78, 1.78, 1.78, 1.79, 1.79, 1.79]}, "nearest_other_guest_Å": 4.65, "bader_charge_e": -0.24, "largest_move_of_a_film_atom_Å": 0.05, "strain_energy_of_the_film_without_its_guests_on_the_structures_mesh_eV": 0.08, "change_of_the_cell's_moment_μB": -1.5, "wavenumbers_cm-1": "928 953 963", "it_and_its_neighbours_Å": "H 0.00 0.00 -2.96; Co 1.26 0.73 -3.98; Co 0.00 -1.46 -3.98; Co -1.26 0.73 -3.98; Co 0.00 1.46 -1.92; Co 1.26 -0.73 -1.91; Co -1.26 -0.73 -1.92; H 1.23 2.11 1.00; H 3.71 -0.70 1.03; H -1.24 -2.11 1.00; H 1.27 -2.13 1.00"}}}, "barriers": {"rates": "By transition-state theory for one atom, at kT/h over the highest in free energy of the top and the two states, with no tunnelling or count of equivalent paths. Only that atom vibrates, harmonically and as in rev-vdW-DF2, with modes under 50 cm⁻¹ raised to that. At a top it has the two modes across its own motion.", "°C": [200, 300, 400], "from the face to the shallow state": {"route": "PET-MAD's route has 1 saddle. DFT tried the tops of 3 routes.", "inward": {"barrier_eV": {"rev-vdW-DF2": 0.83, "RPBE": 0.74, "BEEF-vdW": 0.77, "r²SCAN+rVV10": 0.85, "range": "0.11 eV, 14% of their mean size"}, "rev-vdW-DF2_zero_point_change_to_the_top_eV": 0.02, "rev-vdW-DF2_prefactor_at_300_°C_per_s": "9.5e+12", "log10_rate_constant_per_s": {"rev-vdW-DF2": [3.9, 5.5, 6.7], "RPBE": [4.8, 6.3, 7.3], "BEEF-vdW": [4.5, 6.0, 7.1], "r²SCAN+rVV10": [3.7, 5.3, 6.5], "range": [1.1, 1.0, 0.8]}}, "outward": {"barrier_eV": {"rev-vdW-DF2": 0.18, "RPBE": 0.16, "BEEF-vdW": 0.18, "r²SCAN+rVV10": 0.18, "range": "0.02 eV, 11% of their mean size"}, "rev-vdW-DF2_zero_point_change_to_the_top_eV": 0.03, "rev-vdW-DF2_prefactor_at_300_°C_per_s": "9.4e+12", "log10_rate_constant_per_s": {"rev-vdW-DF2": [10.7, 11.1, 11.4], "RPBE": [11.0, 11.4, 11.6], "BEEF-vdW": [10.8, 11.2, 11.5], "r²SCAN+rVV10": [10.7, 11.1, 11.4], "range": [0.3, 0.3, 0.2]}}, "top_in_rev-vdW-DF2": {"depth_Å": -0.09, "height_over_the_clean_face's_outermost_atoms_Å": -0.18, "nearest_neighbours_Å": {"Co": [1.55, 1.57, 1.58]}, "nearest_other_guest_Å": 2.77, "bader_charge_e": -0.28, "largest_move_of_a_film_atom_Å": 0.14, "strain_energy_of_the_film_without_its_guests_on_the_structures_mesh_eV": 0.26, "change_of_the_cell's_moment_μB": -1.5, "wavenumbers_cm-1": "1687 1730", "it_and_its_neighbours_Å": "H 0.00 0.00 -0.18; Co 0.02 -1.54 0.03; Co -1.34 0.78 0.06; Co 1.37 0.76 0.01; H -2.50 -0.04 1.01; H 0.01 -2.90 1.06; H -1.24 2.21 1.01; H 1.29 2.18 1.00"}, "minima_on_its_two_sides_in_rev-vdW-DF2": {"outer": {"is": "on the face", "depth_Å": -1.19, "eV_against_the_top_on_the_structures_mesh": -0.81}, "inner": {"is": "shallow", "depth_Å": 0.62, "eV_against_the_top_on_the_structures_mesh": -0.18}}}, "from the shallow state to the deep state": {"route": "PET-MAD's route has 5 saddles, of which DFT tried the highest 4. DFT tried the tops of 3 routes.", "inward": {"barrier_eV": {"rev-vdW-DF2": 0.58, "RPBE": 0.59, "BEEF-vdW": 0.6, "r²SCAN+rVV10": 0.7, "range": "0.12 eV, 19% of their mean size"}, "rev-vdW-DF2_zero_point_change_to_the_top_eV": 0.01, "rev-vdW-DF2_prefactor_at_300_°C_per_s": "9.6e+12", "log10_rate_constant_per_s": {"rev-vdW-DF2": [6.7, 7.8, 8.6], "RPBE": [6.5, 7.7, 8.5], "BEEF-vdW": [6.5, 7.6, 8.5], "r²SCAN+rVV10": [5.4, 6.7, 7.7], "range": [1.3, 1.1, 0.9]}}, "outward": {"barrier_eV": {"rev-vdW-DF2": 0.62, "RPBE": 0.6, "BEEF-vdW": 0.61, "r²SCAN+rVV10": 0.75, "range": "0.15 eV, 23% of their mean size"}, "rev-vdW-DF2_zero_point_change_to_the_top_eV": 0.02, "rev-vdW-DF2_prefactor_at_300_°C_per_s": "9.3e+12", "log10_rate_constant_per_s": {"rev-vdW-DF2": [6.1, 7.3, 8.2], "RPBE": [6.3, 7.5, 8.3], "BEEF-vdW": [6.2, 7.4, 8.3], "r²SCAN+rVV10": [4.7, 6.2, 7.2], "range": [1.6, 1.3, 1.1]}}, "top_in_rev-vdW-DF2": {"depth_Å": 1.16, "height_over_the_clean_face's_outermost_atoms_Å": -1.16, "nearest_neighbours_Å": {"Co": [1.55, 1.58, 1.58]}, "nearest_other_guest_Å": 2.4, "bader_charge_e": -0.23, "largest_move_of_a_film_atom_Å": 0.29, "strain_energy_of_the_film_without_its_guests_on_the_structures_mesh_eV": 0.41, "change_of_the_cell's_moment_μB": -1.6, "wavenumbers_cm-1": "1476 1674", "it_and_its_neighbours_Å": "H 0.00 0.00 -1.16; Co 0.48 0.31 0.27; Co 0.44 -1.26 -2.02; Co -0.87 1.03 -2.00; H -2.04 -2.61 0.99; H -3.26 1.01 1.03; H -0.82 -0.43 1.06; H 1.75 -0.46 1.09"}, "minima_on_its_two_sides_in_rev-vdW-DF2": {"outer": {"is": "shallow", "depth_Å": 0.81, "eV_against_the_top_on_the_structures_mesh": -0.48}, "inner": {"is": "shallow", "depth_Å": 1.47, "eV_against_the_top_on_the_structures_mesh": -0.13}}}}, "run_times": ["rev-vdW-DF2 single points on a crystal at several volumes in VASP (2 atoms): 432 s on 16 vCPUs (AMD EPYC).", "RPBE single points on a crystal at several volumes in VASP (2 atoms): 76 s on 16 vCPUs (AMD EPYC).", "BEEF-vdW single points on a crystal at several volumes in VASP (2 atoms): 399 s on 16 vCPUs (AMD EPYC).", "r²SCAN+rVV10 single points on a crystal at several volumes in VASP (2 atoms): 214 s on 16 vCPUs (AMD EPYC).", "a search with the learned potential PET-MAD, 9 runs (54 to 59 atoms): 20 to 3,287 s each on 16 vCPUs (AMD EPYC, Intel Xeon).", "rev-vdW-DF2 relaxation of a slab in VASP, with the learned potential PET-MAD choosing the steps, 19 runs (54 to 59 atoms): 1,113 to 4,209 s each on 16 vCPUs (AMD EPYC, Intel Xeon).", "rev-vdW-DF2 single point on a slab in VASP, with Bader's charges by critic2, 10 runs (54 to 59 atoms): 1,948 to 7,673 s each on 16 vCPUs (AMD EPYC, Intel Xeon).", "RPBE, BEEF-vdW and r²SCAN+rVV10 single points on a slab in VASP, 6 runs (54 to 59 atoms): 6,451 to 13,470 s each on 16 vCPUs (AMD EPYC, Intel Xeon).", "rev-vdW-DF2 test for spin, force constants of a guest, and single point without it in VASP, 5 runs (59 atoms): 2,087 to 3,627 s each on 16 vCPUs (AMD EPYC, Intel Xeon).", "rev-vdW-DF2 search for a saddle in VASP, with the learned potential PET-MAD choosing the steps, 11 runs (59 atoms): 2,408 to 4,998 s each on 16 vCPUs (AMD EPYC, Intel Xeon).", "rev-vdW-DF2 relaxations from a saddle's two sides in VASP, with the learned potential PET-MAD choosing the steps, 3 runs (59 atoms): 4,913 to 6,470 s each on 16 vCPUs (AMD EPYC, Intel Xeon).", "rev-vdW-DF2 relaxation of a molecule, and its single points in four functionals, in VASP (2 atoms): 132 s on 16 vCPUs (AMD EPYC)."]}